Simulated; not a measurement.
{"formula": "Rb3CaHg2F9", "space_group": "P-3m1", "property": "orbital make-up of the electronic states", "method": {"name": "r²SCAN, with Löwdin's projections of the states", "program": "our DFT code", "known_error": "In our tests on 61 crystals, our DFT code and VASP agreed within 0.05 eV on a centre and 1 point on a share nine times in ten, but another choice of orbitals often changes a share by 10 to 60% of itself, and typically moves a centre by 0.1 eV, or by 0.3 for an early metal's d and 0.7 for a metal's p."}, "notes": ["Our DFT code projects the states on free atoms' orbitals, made orthogonal by Löwdin's method, and our own script averages over energy, so counts and shares are approximate.", "A shell's centre is the mean energy of the middle 80% of its filled states, over all its element's atoms, and its marks are the means around their 10% and 90% points. Its count includes its share of the bonds, so a formally empty shell has one too.", "What a shell has below the lowest energy that is counted, as in the 2s bands of N, O and F, is left out, so its count can be short.", "Energies are from the valence-band top, and states are counted down to −12 eV, or −17 for Rb 4p and Hg 5d. A shell may have gaps between its marks, so its centre is a mean and needn't be a level. Weight in a distant band can pull a mark far out, and the centre too.", "The shares of the highest filled and the lowest empty state are means over any states that are degenerate with them. Those within 0.3 eV can differ, since a flatter band nearby can outweigh that state.", "The empty d shell of Ca is projected on for the shares, and not for the counts.", "The d shell of Ca is wide enough to take in part of the neighbours' states, so its weight in the filled states can be too high.", "These states are calculated without spin–orbit coupling, which would split Hg 5d and Rb 4p.", "The remaining notes are on the crystal's structure and ground state.", "The gap of a halide in r²SCAN is typically 25 to 35% too narrow, by our tests.", "With spin–orbit coupling a gap in r²SCAN is usually too narrow, so it needn't be nearer the real one than the gap without."], "caution": "Some of these results are doubtful; see the notes after them.", "structure": {"cell": {"a": 6.377, "c": 7.811}, "sites": [["Rb", "1a", 0, 0, 0], ["Rb", "2d", "1/3", "2/3", 0.3217], ["Ca", "1b", 0, 0, 0.5], ["Hg", "2d", "1/3", "2/3", 0.8271], ["F", "3e", 0.5, 0, 0], ["F", "6i", 0.163, 0.837, 0.6644]], "relaxed_in": "r²SCAN", "starting_structure": "a calculated one from the Alexandria database"}, "values": {"filled_shells": {"Rb 4p": {"electrons_per_atom": 6.0, "centre_eV": -8.73, "lower_mark_eV": -8.8, "upper_mark_eV": -8.6}, "Hg 5d": {"electrons_per_atom": 9.9, "centre_eV": -3.96, "lower_mark_eV": -5.4, "upper_mark_eV": -1.1}, "F 2p": {"electrons_per_atom": 5.8, "centre_eV": -2.42, "lower_mark_eV": -4.5, "upper_mark_eV": -1.4}}, "shares_within_0.3_eV_of_the_valence_band_top_percent": {"F 2p": 61, "Hg 5d": 37, "Ca 3d": 1, "the rest": 2}, "shares_within_0.3_eV_of_the_conduction_band_bottom_percent": {"F 2p": 13, "the rest": 87}, "shares_of_the_highest_filled_state_percent": {"F 2p": 63, "Hg 5d": 36, "the rest": 1}, "shares_of_the_lowest_empty_state_percent": {"F 2p": 10, "the rest": 90}}, "ground_state": {"method": "r²SCAN", "program": "our DFT code", "energy_above_hull_meV_per_atom": 8, "magnetic_order": "none"}, "notes_on_the_results": {"notes": ["The highest energy at which Rb 4p holds most of the states is −8.58 eV, and the next band begins 2.90 eV above that.", "The rest of the states lies in shells that aren't named, such as most elements' outer s, or in no orbital, as between the atoms. At the conduction-band bottom it is so large that the named shells are a poor description. Most metals' empty p shells aren't projected on, so their neighbours' counts and shares take in part of that weight."]}, "run_times": {"this_property": ["Our DFT code, r²SCAN single point with density of states, 2 runs (15 atoms, 100 k-points, 700-point k-mesh for the density of states): 8 to 23 s each on 16 vCPUs.", "Of these, the runs added for the analysis of the shells (methods run: r²SCAN) used 2.1 vCPU-minutes.", "Of these, the runs added for the analysis of the band edges (methods run: r²SCAN) used 6.1 vCPU-minutes.", "A calculation may also rest on runs that weren't added for it."]}}